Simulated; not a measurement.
{"formula": "Ba8Sb4H2O", "space_group": "I4/mmm", "property": "refractive index and optical absorption", "method": {"name": "r²SCAN+rVV10 by independent particles, moved to HSE06's gap, without excitons, local fields, phonons or spin–orbit coupling", "program": "dft", "known_error": "In our tests on 54 crystals with direct gaps over 1.2 eV, it missed the refractive index measured below the gap by 3% on average, while Abbe numbers were about a quarter too high, and absorption near the edge was often only half the measured."}, "notes": ["If p, d or f levels of Sb form a band edge, spin–orbit coupling mixes them, which can shrink the spread between polarisations.", "The onsets share the error of HSE06's gap. In our tests on 150 semiconductors to which it gave 1 to 4 eV, HSE06 missed the measured gap by 0.3 eV on average, and was up to about 1 eV too narrow in ionic ones.", "Coordinates of k are in the reciprocal axes of the conventional cell.", "The remaining notes are on the crystal's structure and ground state.", "Without spin–orbit coupling, a narrow gap in r²SCAN+rVV10 of a compound of Sb, Te, Hg or Tl can be too wide as well as too narrow.", "With spin–orbit coupling a gap in r²SCAN+rVV10 is usually too narrow, so it needn't be nearer the real one than the gap without."], "caution": "Some of these results are doubtful; see the notes after them.", "values": {"refractive_index_at_long_wavelengths": 2.85, "electronic_permittivity": 8.1, "refractive_index_at_589_nm": 3.51, "refractive_index_at_589_nm_by_polarisation": {"across c": 3.36, "along c": 3.79}, "birefringence_at_long_wavelengths": 0.041, "birefringence_at_589_nm": 0.429, "abbe_number": null, "onset_of_direct_absorption_at_1_per_μm_eV": 1.17, "onset_above_band_gap_eV": 0.03, "onset_of_direct_absorption_at_10_per_μm_eV": 2.11, "direct_absorption_at_589_nm_per_μm": 10, "efficiency_of_an_ideal_solar_cell_0.5_μm_thick_by_direct_absorption_percent": 31.2}, "structure": {"cell": {"a": 5.182, "c": 37.761}, "sites": [["Ba", "4c", 0, 0.5, 0], ["Ba", "4d", 0, 0.5, 0.25], ["Ba", "4e", 0, 0, 0.0846], ["Ba", "4e", 0, 0, 0.3407], ["Sb", "4e", 0, 0, 0.1798], ["Sb", "4e", 0, 0, 0.433], ["O", "2a", 0, 0, 0], ["H", "4e", 0, 0, 0.2711]], "relaxed_in": "r²SCAN+rVV10", "starting_structure": "a calculated one from the Materials Project"}, "ground_state": {"method": "r²SCAN+rVV10", "program": "dft", "energy_above_hull_meV_per_atom": 6, "magnetic_order": "none"}, "notes_on_the_results": {"notes": ["Every transition is moved up by 0.24 eV, which makes the least direct gap 1.14 eV, as in HSE06. That is also its band gap.", "The transition across r²SCAN+rVV10's least direct gap, at the zone-boundary point k = (0, 0, 1), is allowed: its Kane energy 2|p|²/m is 2.23 eV, as a mean over polarisations (3.3 across c and 0.00 along c). That is summed over the 2 transitions within about 0.03 eV of the lowest.", "Some polarisation reaches 1 per μm at 1.16 eV, and at 1.71 eV all of them do, a spread of 0.56 eV. By axis, it is first reached at 1.16 eV across c and 1.71 eV along c.", "Up to 8 eV, the mean ε₂, smoothed, has a peak of 9.6 at 3.1 eV.", "Light of 589 nm lies above the direct gap, so the index there is the real part of a complex one, which we haven't tested and which can change fast with the wavelength. The mean index rises by 0.2737 from 656 to 486 nm, for an Abbe number of 9.2, which doesn't count, since the crystal absorbs at or near those wavelengths.", "Sunlight (AM1.5G) offers 42.9 mA/cm² above the band gap of 1.14 eV, of which a film 500 nm thick on a mirror, with no reflection at its front, absorbs 40.0. With only the radiative loss of a perfect absorber with that gap, a film's efficiency would be 31.2%.", "Spin–orbit coupling, which is left out, narrows the least direct gap by 0.20 eV, and may move the onsets by as much."]}, "run_times": {"this_property": ["HSE06 single point with band energies (15 atoms, 49 k-points, bands at 3 k-points): 30 s on 32 vCPUs (AMD EPYC).", "r²SCAN+rVV10 single point with independent-particle optics, 2 runs (15 atoms, 81 k-points): 61 s (1 k-point for the optics, 65 empty bands) and 23 min (127 empty bands) on 4 vCPUs (AMD EPYC).", "Together these used 1.8 vCPU-hours."]}}